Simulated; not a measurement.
{"formula": "Ca4In3Ga", "space_group": "P4/mmm", "property": "Bader charges", "method": {"name": "r²SCAN, with Bader's analysis of the density", "program": "our DFT code", "known_error": "In our tests on over 100 crystals, our DFT code's and VASP's mean charges of an element differed by 0.01 e in the median, and by about 0.3 e at most, in perchlorates, where our DFT code's match a calculation with all the electrons."}, "notes": ["A Bader charge is not an oxidation state: in a salt it's usually smaller, and in an alloy it also counts how the atoms share the space.", "Our own script averages the atoms' charges, and gives any maximum of the density on a bond between two like atoms of a non-metal or metalloid to those atoms.", "Electrons between the atoms, as in an electride, count as an atom's unless the density has a maximum there."], "structure": {"cell": {"a": 3.788, "c": 15.232}, "sites": [["Ca", "2g", 0, 0, 0.1273], ["Ca", "2g", 0, 0, 0.3849], ["In", "1c", 0.5, 0.5, 0], ["In", "2h", 0.5, 0.5, 0.2557], ["Ga", "1d", 0.5, 0.5, 0.5]], "relaxed_in": "r²SCAN", "starting_structure": "a calculated one from the Alexandria database"}, "values": {"mean_charges_e": {"Ca": 1.31, "In": -1.28, "Ga": -1.38}, "mean_basin_volumes_Å3": {"Ca": 15.4, "In": 40.3, "Ga": 35.9}}, "ground_state": {"method": "r²SCAN", "program": "our DFT code", "energy_above_hull_meV_per_atom": 23, "magnetic_order": "none"}, "run_times": {"this_property": ["Our DFT code, r²SCAN single point with Bader charges (8 atoms, 392 k-points): 16 s on 4 vCPUs (AMD EPYC)."]}}